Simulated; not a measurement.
{"formula": "MgSiN2", "space_group": "I-42d", "property": "electric field gradients and quadrupole couplings", "method": {"name": "r²SCAN", "program": "dft", "known_error": "In our tests on 74 crystals, 83 quadrupole couplings of various elements lay typically 10% from the measured ones, and within 25% four times in five, though small ones can be far off."}, "notes": ["The gradients are for atoms at rest. Vzz is the tensor's principal value of largest size. A coupling is the size of eQVzz/h, for the isotope's tabulated quadrupole moment Q (Stone, IAEA, INDC(NDS)-0833, 2021).", "The remaining notes are on the crystal's structure and ground state.", "The gap in r²SCAN is typically 20 to 30% too narrow, by our tests."], "values": {"sites": {"Mg": {"Vzz_1e21_V_per_m2": 2.07, "asymmetry": 0.0, "isotope": "25Mg", "quadrupole_coupling_size_MHz": 9.98, "highest_NQR_line_MHz": 2.99}, "Si": {"Vzz_1e21_V_per_m2": -0.22, "asymmetry": 0.0}, "N": {"Vzz_1e21_V_per_m2": 2.26, "asymmetry": 0.61, "Vzz_axis": "at 29° to its shortest bond (to Si)", "isotope": "14N", "quadrupole_coupling_size_MHz": 1.12, "highest_NQR_line_MHz": 1.01}}}, "structure": {"cell": {"a": 4.592, "c": 8.012}, "sites": [["Mg", "4a", 0, 0, 0], ["Si", "4b", 0, 0, 0.5], ["N", "8d", 0.3126, 0.25, 0.125]], "relaxed_in": "r²SCAN", "starting_structure": "a calculated one from the Materials Project"}, "ground_state": {"method": "r²SCAN", "program": "dft", "energy_above_hull_meV_per_atom": 33, "magnetic_order": "none"}, "notes_on_the_results": {"notes": ["By Löwdin's projections, N's p orbital along the axis of Vzz holds 1.45 electrons, and the two across it 1.66 each on average. These counts move charge from anions to cations, so they compare only between sites with like neighbours, and to about 0.03 electron. In our tests such counts followed large changes of a gradient, but not always those of about 10%.", "The remaining notes are on the crystal's structure and ground state.", "The crystal lies 33 meV per atom above another structure of this formula, one from the Materials Project in space group Pna2_1."]}, "run_times": {"this_property": ["r²SCAN single point with electric field gradients (8 atoms, 432 k-points): 6 s on 4 vCPUs (AMD EPYC).", "r²SCAN single point (8 atoms, 432 k-points): 6 s on 4 vCPUs (AMD EPYC).", "Together these used 48 vCPU-seconds."]}}